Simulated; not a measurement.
{"formula": "Ni8BP2", "space_group": "C2/m", "property": "electric field gradients and quadrupole couplings", "method": {"name": "r²SCAN", "program": "our DFT code", "known_error": "In our tests on 74 crystals, 83 quadrupole couplings of various elements lay typically 10% from the measured ones, and within 25% four times in five, though small ones can be far off."}, "notes": ["The gradients are for atoms at rest. Vzz is the tensor's principal value of largest size. A coupling is the size of eQVzz/h, for the isotope's tabulated quadrupole moment Q (Stone, IAEA, INDC(NDS)-0833, 2021). A site's number counts its element's sites in the structure's order.", "The gradient at Ni1, Ni2, Ni3 and Ni4 is less sure than the known error says. In our repeats of gradients over 0.3 × 10²¹ V/m² that passed our other checks, our DFT code's and VASP's sizes differed by over a quarter at 17 of 48 sites of Ni and 12 of 44 of Ir, against 4% of all others."], "caution": "Some of these results are doubtful; see the notes after them.", "values": {"sites": {"Ni1": {"Vzz_1e21_V_per_m2": -3.35, "asymmetry": 0.03, "isotope": "61Ni", "quadrupole_coupling_size_MHz": 13.1, "highest_NQR_line_MHz": 6.57}, "Ni2": {"Vzz_1e21_V_per_m2": 1.08, "asymmetry": 0.26, "isotope": "61Ni", "quadrupole_coupling_size_MHz": 4.22, "highest_NQR_line_MHz": 2.13}, "Ni3": {"Vzz_1e21_V_per_m2": 2.71, "asymmetry": 0.57, "isotope": "61Ni", "quadrupole_coupling_size_MHz": 10.6, "highest_NQR_line_MHz": 5.59}, "Ni4": {"Vzz_1e21_V_per_m2": 4.6, "asymmetry": 0.25, "isotope": "61Ni", "quadrupole_coupling_size_MHz": 18.0, "highest_NQR_line_MHz": 9.11}, "B": {"Vzz_1e21_V_per_m2": -0.29, "asymmetry": 0.19, "Vzz_axis": "at 39° to its shortest bond (to Ni)", "isotope": "11B", "quadrupole_coupling_size_MHz": 0.281, "highest_NQR_line_MHz": 0.141}, "P": {"Vzz_1e21_V_per_m2": -1.63, "asymmetry": 0.17}}}, "structure": {"cell": {"a": 12.804, "b": 3.629, "c": 5.053, "beta": 108.95}, "sites": [["Ni", "4i", 0.0915, 0, 0.4297], ["Ni", "4i", 0.1595, 0, 0.9632], ["Ni", "4i", 0.2956, 0, 0.6962], ["Ni", "4i", 0.4753, 0, 0.2057], ["B", "2a", 0, 0, 0], ["P", "4i", 0.3241, 0, 0.3033]], "relaxed_in": "r²SCAN", "starting_structure": "a calculated one from the Alexandria database"}, "ground_state": {"method": "r²SCAN", "program": "our DFT code", "energy_above_hull_meV_per_atom": 63, "magnetic_order": "none"}, "notes_on_the_results": {"notes": ["By Löwdin's projections, B's p orbital along the axis of Vzz holds 1.00 electrons, and the two across it 0.97 each on average. These counts move charge from anions to cations, so they compare only between sites with like neighbours, and to about 0.03 electron. In our tests an imbalance of under 0.2 electron followed the gradient poorly.", "At Ni1, Ni2, Ni3, Ni4 and P, a coarser mesh of k-points may change the gradient by up to a quarter, or by 0.04 × 10²¹ V/m² where it is small."]}, "run_times": {"this_property": ["Our DFT code, r²SCAN single point with electric field gradients, 2 runs (11 atoms): 21 s (800 k-points) and 36 s (1,760 k-points) on 16 vCPUs (AMD EPYC).", "Our DFT code, r²SCAN single point (11 atoms, 800 k-points): 23 s on 16 vCPUs (AMD EPYC).", "Together these used 21 vCPU-minutes."]}}